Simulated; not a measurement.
{"formula": "NiIr5", "space_group": "Pmmn", "property": "Mössbauer parameters", "of": {"nucleus": "193Ir"}, "method": {"name": "r²SCAN", "program": "dft", "known_error": "These runs use the DFT code's usual PAW data, as the ground state did."}, "notes": ["The hyperfine field rests on the calculated magnetic order, leaves out its orbital and dipolar parts, which can be as large, and isn't given as a value. It has hardly been tested at this nucleus, and may be several times off.", "Spin–orbit coupling is left out, which can move the gradients at and beside Ir. In our tests it moved some heavy elements' by next to nothing, and Bi's in Bi₂Se₃ by over half.", "The gradients are those of the magnetic state, whose order, uneven filling of the orbitals or slight distortion can give a site a gradient or an asymmetry that the structure's symmetry forbids.", "The line was fitted to shifts from −2.26 to +0.26 mm/s, so one outside that range may be further off."], "caution": "Some of these results are doubtful; see the notes after them.", "values": {"sites": {"Ir1": {"isomer_shift_mm_per_s": 0.19, "quadrupole_splitting_mm_per_s": -0.8, "Vzz_1e21_V_per_m2": -5.18, "asymmetry": 0.12, "Vzz_axis": "along a", "contact_hyperfine_field_T": null}, "Ir2": {"isomer_shift_mm_per_s": 0.29, "quadrupole_splitting_mm_per_s": -1.08, "Vzz_1e21_V_per_m2": -6.74, "asymmetry": 0.52, "Vzz_axis": "at 42° to its shortest bond (to Ir)", "contact_hyperfine_field_T": null}, "Ir3": {"isomer_shift_mm_per_s": 0.26, "quadrupole_splitting_mm_per_s": 1.0, "Vzz_1e21_V_per_m2": 6.02, "asymmetry": 0.72, "Vzz_axis": "at 20° to its shortest bond (to Ir)", "contact_hyperfine_field_T": null}}, "mean_isomer_shift_mm_per_s": 0.26}, "structure": {"origin_choice": 2, "cell": {"a": 3.79, "b": 8.051, "c": 5.383}, "sites": [["Ni", "2a", 0.25, 0.25, 0.1274], ["Ir", "2a", 0.25, 0.25, 0.622], ["Ir", "4e", 0.25, 0.5814, 0.6261], ["Ir", "4e", 0.25, 0.5849, 0.1213]], "relaxed_in": "r²SCAN", "starting_structure": "a calculated one from the Alexandria database"}, "ground_state": {"method": "r²SCAN", "program": "dft", "energy_above_hull_meV_per_atom": 38, "magnetic_order": "antiferromagnetic", "kind_of_order_is_decided_in_this_method": false}, "notes_on_the_results": {"notes": ["The parameters are for atoms at rest. Velocities are for the γ ray of 73 keV. The splitting has the sign of eQVzz, for the ground level's tabulated quadrupole moment Q of +751 mb (Stone, IAEA, INDC(NDS)-0833, 2021). A site's number counts its element's sites in the structure's order.", "At Ir1, a coarser mesh of k-points changes the quadrupole splitting by 0.05 mm/s.", "At Ir1 the calculation gives a contact hyperfine field of size 1.0 T.", "At Ir2 the calculation gives a contact hyperfine field of size 2.5 T.", "At Ir3 the calculation gives a contact hyperfine field of size 4.6 T.", "By Löwdin's projections in the DFT code, Ir1's d orbitals hold 7.90 electrons, and dxy + dx²−y² − (dxz + dyz)/2 − dz² is +0.01, with z along the axis of Vzz; Ir2's d orbitals hold 7.85 electrons, and dxy + dx²−y² − (dxz + dyz)/2 − dz² is −0.01, with z along the axis of Vzz; Ir3's d orbitals hold 7.89 electrons, and dxy + dx²−y² − (dxz + dyz)/2 − dz² is +0.02, with z along the axis of Vzz. These counts move charge from anions to cations, so they compare only between sites with like neighbours, and to about 0.03 electron. A positive imbalance makes Vzz more positive, but uneven p orbitals, which aren't counted, often outweigh it.", "The isomer shift is against Ir metal, from the density at the nucleus by a straight line that is fitted to the measured shifts of 7 sites. So few sites make the known error itself unsure, and five of them are complex ions, which we calculated in salts of our own choice.", "The remaining notes are on the crystal's structure and ground state.", "The magnetic order is undecided, since the lowest states are too close to rank with confidence. DFT often gives a metal weak moments that the real one lacks, so this one's may not be real."]}, "run_times": {"this_property": ["r²SCAN single point with electric field gradients (24 atoms, 560 k-points, spin-polarised): 6.1 min on 16 vCPUs (Intel Xeon).", "r²SCAN single point with electric field gradients on a coarser k-mesh as a check (24 atoms, 264 k-points, spin-polarised): 77 s on 16 vCPUs (Intel Xeon).", "r²SCAN single point (24 atoms, 336 k-points, spin-polarised): 1.7 min on 16 vCPUs (AMD EPYC).", "Together these used 2.4 vCPU-hours."]}}